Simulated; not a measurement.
{"formula": "Cd2Si2AsP3", "space_group": "C2", "property": "relaxed structure and formation energy", "method": {"name": "r²SCAN", "program": "dft", "known_error": "On compounds other than oxides and halides in our tests, it missed measured formation enthalpies by 0.06 eV per atom and volumes by 1.6% on average. Its competing phases and elements may have used any of our builds. Put on one zero, their energies agreed within 0.13 meV per atom in nine of ten, but about one magnetic run in fifty ended in another state."}, "notes": ["A learned potential took the relaxation's first steps, and DFT finished it. No distortion of lower symmetry was looked for, except any that an order of spins or orbitals brings, so the crystal may be unstable against one.", "The hull is built from a list of measured and predicted phases of these elements, in the same method. Most of those were relaxed by a learned potential and then loosely by DFT, which in a few left the potential's cell as it was.", "A label such as P1 counts that element's sites, in the structure's order.", "The formation energy is relative to hcp Cd, diamond Si, black As (not its usual form) and black P (measured enthalpies usually start from red P or else from white P, which lies higher).", "Our list of phases has no other structure of this formula, so none was compared.", "The gap in r²SCAN is typically 20 to 30% too narrow, by our tests."], "structure": {"cell": {"a": 12.007, "b": 5.73, "c": 5.77, "beta": 118.15}, "sites": [["Cd", "4c", 0.1289, 0, 0.8713], ["Si", "4c", 0.1271, 0.4871, 0.3822], ["As", "2a", 0, 0.7016, 0], ["P", "2b", 0, 0.2861, 0.5], ["P", "4c", 0.2497, 0.2394, 0.2969]], "relaxed_in": "r²SCAN", "before_relaxation": {"source": "a calculated one from the Open Quantum Materials Database", "space_group": "C2", "cell": {"a": 12.079, "b": 5.761, "c": 5.793, "beta": 118.1}, "sites": [["Cd", "4c", 0.1277, 0, 0.8714], ["Si", "4c", 0.1278, 0.4863, 0.3849], ["As", "2a", 0, 0.6996, 0], ["P", "2b", 0, 0.2857, 0.5], ["P", "4c", 0.2499, 0.2408, 0.2964]]}}, "values": {"formation_energy_eV_per_atom": -0.265, "energy_above_hull_meV_per_atom": 3, "cohesive_energy_eV_per_atom": 3.33, "band_gap_eV": 1.53, "gap_is_direct": true, "least_direct_gap_eV": 1.53, "density_g_per_cm3": 4.26, "volume_Å3_per_atom": 21.88, "magnetic_order": "none", "dimensions_of_bonding": 3, "is_polar": true, "nearest_neighbours_Å": {"Si–P": 2.26, "Si–As": 2.35, "Cd–P": 2.56}, "neighbours": {"Cd": "3 P (1 at 2.56 and 2 at 2.58 Å) and 1 As at 2.64 Å [CdP₃As tetrahedron, angles 103 to 120°]", "Si": "3 P at 2.26 Å and 1 As at 2.35 Å [SiP₃As tetrahedron]", "As": "2 Si at 2.35 Å (117° apart) and 2 Cd at 2.64 Å", "P1": "2 Si at 2.26 Å (119° apart) and 2 Cd at 2.56 Å", "P2": "2 Si at 2.26 Å (118° apart) and 2 Cd at 2.58 Å"}, "shortest_distances_of_other_pairs_Å": {"Cd–Si": 3.84, "Cd–Cd": 3.85, "Si–Si": 3.87}, "lowest_mixture_of_other_formulas": [{"formula": "CdSiP2", "space_group": "I-42d", "share_of_atoms": 0.75, "formation_energy_eV_per_atom": -0.29, "structure_is_from": "the Materials Project"}, {"formula": "CdSiAs2", "space_group": "I-42d", "share_of_atoms": 0.25, "formation_energy_eV_per_atom": -0.204, "structure_is_from": "the Materials Project"}], "energy_above_that_mixture_meV_per_atom": 3}, "notes_on_the_results": {"notes": ["Through its 1 As and 3 P, Cd shares corners with 4 Cd (Cd–P/As–Cd 97 to 100°) and 8 Si. Through its 1 As and 3 P, Si shares corners with 8 Cd and 4 Si (Si–P/As–Si 117 to 119°).", "No moments survive from a start with parallel spins.", "The band gap is direct, at Γ."]}, "run_times": {"relaxation_and_ground_state": ["The learned potential PET-MAD, first guess at the structure, which DFT may not use (8 atoms): 10 s on 4 vCPUs (Intel Xeon).", "r²SCAN single point, 2 runs (8 atoms): 49 s (60 k-points, spin-polarised) and 49 s (240 k-points) on 4 vCPUs.", "r²SCAN relaxation (8 atoms, 60 k-points, 4 steps): 11 s on 4 vCPUs (Intel Xeon Platinum 8488C).", "r²SCAN single point with band energies, 2 runs (8 atoms, 60 k-points): 12 s (bands at 15 k-points) and 13 s (bands at 86 k-points) on 4 vCPUs (AMD EPYC).", "Together these used 9.6 vCPU-minutes."]}}